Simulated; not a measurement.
{"formula": "MgVSiO5", "space_group": "Cc", "property": "magnetic ground state among collinear orders", "method": {"name": "r²SCAN+U (U = 1 eV on V)", "program": "dft", "known_error": "On oxides and halides with a U in our tests, it told rightly whether a magnet has a net moment or is an antiferromagnet in 158 of 184, missed measured ordered moments by 0.3 μB on average, and gave an order to 10 of 11 that really have none. Its competing phases and elements may have used any of our builds. Put on one zero, their energies agreed within 0.13 meV per atom in nine of ten, but about one magnetic run in fifty ended in another state."}, "notes": ["The moments are spins alone, and a site's is that within a sphere whose radius is about 0.4 of its atom's shortest bond.", "A label such as O1 counts that element's sites, in the structure's order.", "A U can give moments to a compound with one d electron that really has none, as it does the metal SrVO₃, and VO₂, whose ions really pair."], "caution": "Some of these results are doubtful; see the notes after them.", "values": {"magnetic_order": "ferromagnetic", "kind_of_order_is_decided_in_this_method": false, "net_moment_μB_per_formula_unit": 1.0, "magnetisation_T": 0.14, "site_moments_μB": {"V": 0.75, "O1": -0.09}, "list_of_orders": [{"order": "parallel spins", "energy_meV_per_magnetic_atom": 0}, {"order": "spins opposed in none of the V–V pairs at 3.52 Å, half at 5.20 Å and half at 5.35 Å", "energy_meV_per_magnetic_atom": 0.2}, {"order": "spins opposed in none of the V–V pairs at 3.52 Å, all at 5.20 Å and all at 5.35 Å", "energy_meV_per_magnetic_atom": 0.6}, {"order": "spins opposed in half of the V–V pairs at 3.52 Å, none at 5.20 Å and half at 5.35 Å", "energy_meV_per_magnetic_atom": 1.2}, {"order": "spins opposed in all of the V–V pairs at 3.52 Å, none at 5.20 Å and all at 5.35 Å", "energy_meV_per_magnetic_atom": 2.2}]}, "structure": {"cell": {"a": 6.04, "b": 8.454, "c": 7.012, "beta": 112.55}, "sites": [["Mg", "4a", 0, 0.1711, 0], ["V", "4a", 0.0109, 0.4819, 0.3189], ["Si", "4a", 0.0126, 0.1903, 0.5923], ["O", "4a", 0.0037, 0.4148, 0.0903], ["O", "4a", 0.1538, 0.3015, 0.4869], ["O", "4a", 0.1954, 0.0948, 0.7919], ["O", "4a", 0.347, 0.442, 0.9335], ["O", "4a", 0.3664, 0.1985, 0.2003]], "relaxed_in": "r²SCAN+U (U = 1 eV on V)", "starting_structure": "a calculated one from the Alexandria database"}, "ground_state": {"method": "r²SCAN+U", "program": "dft", "energy_above_hull_meV_per_atom": 56}, "notes_on_the_results": {"notes": ["By their coarse meshes of k-points, the list's energies can be several meV off.", "The crystal's relaxation moved far from the starting structure.", "Another structure of this formula, one from the Materials Project in space group P1, lies 10 meV per atom below the crystal.", "The magnetic order is undecided, since the lowest states are too close to rank with confidence. One of them has opposed spins and no net moment, and the values are for another.", "This is the lowest state found from 11 collinear starts. The list's distances and energies, per V, are from rougher runs with fewer k-points, on the structure relaxed from parallel spins. With the full k-points, and relaxed only where that promised a gain, the best other state lies 0.2 meV per V higher. The gap depends on the order: in r²SCAN+U and on the same k-points, another state, with opposed spins and no net moment, has a gap that is 0.19 eV wider. In the rougher runs, an opposed order at +2.3 meV per V has a gap in r²SCAN+U that is 0.40 eV wider than parallel spins'. The list leaves out further states, from +1.4 up.", "The electrons with a U may settle in several states, and this is the lowest that a search found in this cell."]}}